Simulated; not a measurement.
{"formula": "NdCrS3", "space_group": "Pnma", "property": "vacancy", "of": {"defect": "S vacancy", "site": ["S", "4c", 0.4831, 0.25, 0.1097], "charge": 0}, "method": {"name": "r²SCAN supercell, relaxed in a fixed cell", "program": "our DFT code", "known_error": "In 25 pure metals the vacancy's energy was 0.3 eV from the measured one on average and up to 1.1 eV off, and five vacancies other than O's in compounds with a gap were 0.2 to 1.1 eV too low; no alloy or metallic compound was checked, and of magnetic compounds only two oxides, whose O vacancies were 0.3 and 0.9 eV too high."}, "notes": ["It is in an antiferromagnetic supercell of 80 atoms that repeats every 10.8 Å.", "The 4f electrons of Nd are held in the core, so a vacancy's electrons or holes can't change their number here. If they do in the real crystal, the vacancy takes less energy.", "In the compound the chemical potential of S is at most its element's, and wherever it is lower, the vacancy costs less by as much.", "Only the neutral defect was calculated, though in a crystal with a gap a charged one may cost less.", "An element's sites are numbered in the order in which the structure lists them.", "The remaining notes are on the crystal's structure and ground state.", "The measured crystal that matches it was made under high pressure, and may be only metastable at normal pressure.", "Nd is calculated as trivalent, with its 4f electrons held in the core, so their moment and levels are left out. Its PAW file is pslibrary's, regenerated with an added f projector that was set by agreement with VASP.", "r²SCAN can choose the wrong magnetic order, or give one to a crystal that really has none."], "caution": "The crystal's structure or ground state is in some doubt; see the notes after the results.", "structure": {"cell": {"a": 7.729, "b": 3.777, "c": 13.154}, "sites": [["Nd", "4c", 0.0907, 0.25, 0.171], ["Cr", "4c", 0.3452, 0.25, 0.9484], ["S", "4c", 0.1955, 0.25, 0.7899], ["S", "4c", 0.3374, 0.25, 0.5047], ["S", "4c", 0.4831, 0.25, 0.1097]], "relaxed_in": "r²SCAN", "starting_structure": "a measured one from the Crystallography Open Database"}, "values": {"formation_energy_with_its_atom_put_in_its_element_eV": 2.8, "the_same_with_no_atom_moved_eV": 3.09, "element_as": "orthorhombic S₈ (space group Fddd)", "change_of_net_moment_without_4f_moments_muB": 0.0}, "ground_state": {"method": "r²SCAN", "program": "our DFT code", "energy_above_hull_meV_per_atom": 0, "magnetic_order_without_4f_moments": "antiferromagnetic"}, "notes_on_the_results": {"notes": ["Of the sites that DFT relaxed, the cheapest is S3.", "Relaxing moves the nearest atoms: 3 Cr by between 0.05 Å inwards and 0.11 Å outwards.", "The crystal's gap in r²SCAN is 0.61 eV, and the vacancy leaves 2.0 electrons in it, about 0.2 eV above the valence band.", "A learned potential (PET-OMat) gave DFT its first guesses, and found no other low minimum by pushing the atoms around this vacancy. Also relaxed: S2, 0.05 eV higher (its largest move is S's 0.21 Å and its highest filled level lies about 0.6 eV above the valence band); S1, 0.85 eV higher (its largest move is S's 0.13 Å and its highest filled level lies about 0.6 eV above the valence band).", "The remaining notes are on the crystal's structure and ground state.", "Against the structure on which the magnetic orders were first compared, the lowest one's relaxation strains the crystal by up to 1.1% and shifts atoms by up to 0.05 Å.", "Without a U, the gap in r²SCAN of a compound with moments on an open d shell can be several times too narrow."]}, "run_times": {"this_property": ["The learned potential PET-OMat, relaxations of a supercell with a vacancy (79 atoms, 3 defect positions): 33 s on 16 vCPUs (Intel Xeon).", "Our DFT code, r²SCAN relaxation in a fixed cell, 4 runs (8 k-points, spin-polarised): from 67 s (80 atoms, 4 steps) to 1.8 min (79 atoms, 5 steps) on 16 vCPUs (AMD EPYC), summing to 5.8 min.", "Our DFT code, r²SCAN single point, 8 runs (spin-polarised): from 24 s (20 atoms, 128 k-points) to 3.0 min (79 atoms, 32 k-points) on 16 vCPUs (AMD EPYC), summing to 11 min.", "Our DFT code, r²SCAN single point (20 atoms, 32 k-points, spin-polarised): 37 s on 4 vCPUs (AMD EPYC).", "Together these used 4.6 vCPU-hours.", "Its runs, timed or not, include those on the perfect crystal, but not any shared ones behind its element's energy."]}}